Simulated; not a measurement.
{"title": "The residual resistivity of amorphous Rh80N20", "composition, at.%": {"Rh": 80.0, "N": 20.0}, "series": ["The residual resistivity of amorphous Rh–N"], "method": "The Kubo–Greenwood formula, summed by our own script on the levels and velocities of plane-wave PAW DFT in VASP 6.6.1, in r²SCAN, PBEsol and LDA, all on structures that PBEsol relaxed at 520 eV on 2×2×2 k-points. Each method has one self-consistent run on each cell, on 8 other inequivalent k-points, at 400 eV, with a Gaussian smearing of 0.1 eV and the PBE PAW datasets N and Rh. The runs have no spin, and no moments were tried. A periodic cell conducts perfectly by itself, so each one's conductivity, as a mean over directions, was summed with an added scattering rate η of 0.1 to 0.5 eV (a Lorentzian's half width), and fitted to 1/(ρ + aη) + cη. The result is the cells' mean ρ, and the extrapolation is our own. The atoms are at rest, so it leaves out phonons, as well as grain boundaries, surfaces, spin–orbit coupling and localisation beyond the cell.", "structures found by": "Three glasses of 140 atoms in a cube were quenched on the learned potential PET-MAD-XS, which has no spin, with every mass set to 40 u. Each random packing was held at 4200 K for 4 ps, cooled to 1260 K at a fixed volume, in 20 ps, and then further at zero pressure. The learned potential PET-MAD relaxed its atoms, and PBEsol then relaxed those and its volume. That is a far faster quench than any real one, and a deposited film may be less dense, differently ordered, partly crystalline or of several phases.", "our tests": "We haven't tested the size of the glass's cell, or the speed of its quench.", "lab check": "This method missed its lab check on glasses. r²SCAN (or PBEsol, for one with moments) was off by a factor of 1.5 on average, where our limit for passing is 1.35, against the measured resistivities of 14 amorphous alloys of transition metals with Si, Al or N. It was too low for 12 of them, and sevenfold too low for the richest in Si. It also put two of Ti with Si in the wrong order, among three pairs that differ only in composition. All were of two elements, only one had N, and none had Cu, Ru, Rh, Ir, B, C, O or two transition metals.", "results": {"r²SCAN": {"the residual resistivity, in µΩ·cm": 96.5, "the same from each cell alone, µΩ·cm": [98.5, 96.4, 94.5], "the same from η of 0.2 to 0.6 eV, µΩ·cm": 96.4, "states at the Fermi level, per eV and atom": 1.1}, "PBEsol": {"the residual resistivity, in µΩ·cm": 94.3, "the same from each cell alone, µΩ·cm": [96.6, 93.8, 92.4], "the same from η of 0.2 to 0.6 eV, µΩ·cm": 94.2, "states at the Fermi level, per eV and atom": 1.2}, "LDA": {"the residual resistivity, in µΩ·cm": 94.0, "the same from each cell alone, µΩ·cm": [96.3, 93.5, 92.1], "the same from η of 0.2 to 0.6 eV, µΩ·cm": 93.9, "states at the Fermi level, per eV and atom": 1.2}}, "the methods' range, as % of their mean": 3, "each element's rough share of the states at the Fermi level within the atoms' spheres, in r²SCAN, %": {"Rh": 98, "N": 2}, "the relaxed cells, in PBEsol": {"density, g/cm³": 10.9, "shortest and typical distance from an atom of the first element to the nearest of the second, Å": {"N–N": [1.2, 2.96], "N–Rh": [1.86, 1.91], "Rh–Rh": [2.45, 2.58]}}, "the first cell": {"vectors, Å": [[12.194, 0.0, 0.0], [0.0, 12.194, 0.0], [0.0, 0.0, 12.194]], "atoms, Å": [["N", 8.04, 6.84, 1.57], ["N", 10.57, 2.63, 7.54], ["N", 4.33, 9.37, 4.84], ["N", 7.74, 9.31, 9.15], ["N", 11.65, 5.71, 8.35], ["N", 4.62, 3.81, 0.04], ["N", 2.67, 8.98, 7.05], ["N", 5.95, 1.86, 1.57], ["N", 8.77, 4.62, 8.46], ["N", 5.22, 1.7, 8.72], ["N", 11.5, 11.61, 6.11], ["N", 8.47, 5.3, 4.23], ["N", 0.06, 2.75, 4.8], ["N", 4.66, 6.81, 1.67], ["N", 1.42, 7.43, 4.23], ["N", 0.98, 8.41, 10.11], ["N", 4.37, 6.73, 5.54], ["N", 7.81, 3.64, 11.57], ["N", 5.26, 0.23, 11.16], ["N", 1.1, 4.09, 1.01], ["N", 1.94, 3.24, 10.1], ["N", 3.7, 7.5, 10.88], ["N", 11.77, 4.45, 10.95], ["N", 4.85, 0.62, 6.01], ["N", 9.68, 6.24, 10.35], ["N", 2.54, 12.16, 7.76], ["N", 2.88, 5.63, 8.42], ["N", 8.12, 11.55, 5.39], ["Rh", 10.51, 7.83, 10.97], ["Rh", 8.05, 1.02, 7.97], ["Rh", 6.53, 1.43, 10.09], ["Rh", 5.81, 8.07, 5.17], ["Rh", 1.16, 11.89, 9.05], ["Rh", 5.5, 7.48, 8.13], ["Rh", 9.91, 9.02, 3.01], ["Rh", 11.85, 4.9, 2.01], ["Rh", 8.17, 1.28, 5.33], ["Rh", 6.05, 4.17, 11.02], ["Rh", 4.18, 2.31, 2.47], ["Rh", 10.67, 8.11, 6.5], ["Rh", 11.24, 1.98, 3.31], ["Rh", 2.22, 6.7, 9.86], ["Rh", 2.0, 3.02, 4.9], ["Rh", 9.34, 10.6, 6.49], ["Rh", 0.45, 0.78, 5.35], ["Rh", 8.71, 1.24, 2.87], ["Rh", 6.61, 5.62, 4.16], ["Rh", 8.47, 3.27, 9.82], ["Rh", 8.06, 10.69, 3.72], ["Rh", 1.11, 8.37, 5.98], ["Rh", 4.53, 9.7, 6.76], ["Rh", 2.28, 4.22, 2.52], ["Rh", 1.29, 1.63, 10.82], ["Rh", 6.28, 7.26, 0.69], ["Rh", 4.88, 9.9, 9.27], ["Rh", 7.21, 9.12, 7.3], ["Rh", 8.58, 8.45, 5.18], ["Rh", 1.48, 6.95, 2.29], ["Rh", 2.71, 8.92, 3.85], ["Rh", 11.46, 10.06, 4.9], ["Rh", 12.15, 7.56, 8.69], ["Rh", 2.13, 10.85, 6.43], ["Rh", 9.08, 0.89, 10.62], ["Rh", 8.87, 3.38, 7.0], ["Rh", 7.87, 5.0, 0.74], ["Rh", 4.16, 6.62, 3.61], ["Rh", 8.82, 8.4, 0.67], ["Rh", 9.44, 5.97, 2.73], ["Rh", 4.72, 1.87, 12.13], ["Rh", 6.31, 3.05, 7.93], ["Rh", 2.54, 0.66, 0.65], ["Rh", 0.01, 5.93, 6.54], ["Rh", 6.69, 3.38, 5.41], ["Rh", 4.47, 4.72, 8.94], ["Rh", 3.55, 11.86, 10.39], ["Rh", 6.72, 9.85, 1.31], ["Rh", 9.27, 10.38, 10.97], ["Rh", 11.21, 7.39, 1.34], ["Rh", 11.61, 4.52, 4.42], ["Rh", 11.43, 0.01, 11.06], ["Rh", 3.03, 4.3, 11.28], ["Rh", 5.52, 10.3, 3.7], ["Rh", 3.53, 9.3, 11.39], ["Rh", 7.44, 6.59, 6.53], ["Rh", 4.44, 8.77, 1.82], ["Rh", 5.33, 6.68, 10.51], ["Rh", 0.58, 4.43, 9.28], ["Rh", 10.22, 1.03, 0.83], ["Rh", 10.06, 11.6, 8.82], ["Rh", 2.43, 4.33, 7.13], ["Rh", 4.49, 0.02, 8.0], ["Rh", 11.91, 10.27, 7.45], ["Rh", 8.97, 11.07, 1.28], ["Rh", 3.24, 6.67, 0.36], ["Rh", 7.1, 11.67, 11.69], ["Rh", 9.07, 3.49, 4.23], ["Rh", 7.93, 6.74, 10.83], ["Rh", 3.14, 0.58, 5.07], ["Rh", 7.66, 2.04, 0.43], ["Rh", 5.66, 1.18, 4.33], ["Rh", 0.33, 2.34, 1.01], ["Rh", 1.45, 11.2, 3.79], ["Rh", 11.62, 7.27, 4.11], ["Rh", 9.75, 3.41, 1.63], ["Rh", 1.43, 10.93, 11.48], ["Rh", 4.32, 2.54, 6.32], ["Rh", 0.25, 9.33, 2.54], ["Rh", 1.99, 5.66, 4.77], ["Rh", 7.19, 11.15, 9.06], ["Rh", 9.69, 5.89, 5.59], ["Rh", 10.93, 2.78, 11.2], ["Rh", 6.75, 3.21, 2.76], ["Rh", 3.19, 7.04, 7.1], ["Rh", 6.77, 9.06, 10.81], ["Rh", 11.78, 9.87, 10.01], ["Rh", 5.18, 5.22, 6.47], ["Rh", 9.77, 6.26, 8.37], ["Rh", 6.54, 0.08, 2.15], ["Rh", 0.83, 5.59, 11.98], ["Rh", 2.2, 9.36, 8.92], ["Rh", 1.74, 1.41, 2.93], ["Rh", 6.4, 11.56, 6.25], ["Rh", 3.86, 11.97, 2.79], ["Rh", 4.7, 11.24, 0.48], ["Rh", 0.32, 11.87, 1.4], ["Rh", 1.95, 1.71, 7.4], ["Rh", 7.4, 8.01, 3.01], ["Rh", 11.53, 1.72, 8.94], ["Rh", 10.33, 0.88, 6.66], ["Rh", 9.56, 8.99, 8.71], ["Rh", 4.82, 4.82, 1.64], ["Rh", 1.06, 8.33, 12.06], ["Rh", 2.42, 10.27, 1.49], ["Rh", 12.15, 3.25, 6.75], ["Rh", 3.53, 2.27, 9.49], ["Rh", 7.05, 5.44, 8.75], ["Rh", 4.31, 4.1, 4.26], ["Rh", 10.67, 11.64, 3.09], ["Rh", 11.1, 9.91, 0.46], ["Rh", 10.35, 5.34, 11.93]]}, "notes_on_the_results": {"doubts": ["Up to 2 of a cell's light atoms ended within 1.6 Å of another, and so are bonded to each other."]}, "run_times": ["melting and quenching, on the learned potential PET-MAD-XS, 3 runs (140 atoms): 1,382 to 1,644 s each on 4 vCPUs (AMD EPYC).", "relaxations with the learned potential PET-MAD, and not DFT, 3 runs (140 atoms): 30 to 55 s each on 4 vCPUs (AMD EPYC, Intel Xeon).", "PBEsol relaxation, in VASP, 5 runs (140 atoms): 1,171 to 4,730 s each on 32 vCPUs (AMD EPYC, Intel Xeon).", "r²SCAN single point with optical matrix elements, in VASP, 3 runs (140 atoms): 1,086 to 1,687 s each on 32 vCPUs (AMD EPYC, Intel Xeon).", "PBEsol single point with optical matrix elements, in VASP, 3 runs (140 atoms): 720 to 1,288 s each on 32 vCPUs (AMD EPYC, Intel Xeon).", "LDA single point with optical matrix elements, in VASP, 3 runs (140 atoms): 958 to 1,610 s each on 32 vCPUs (AMD EPYC, Intel Xeon)."]}